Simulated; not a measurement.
{"formula": "CaScMg6", "space_group": "P-6m2", "property": "orbital make-up of the electronic states", "method": {"name": "r²SCAN, with Löwdin's projections of the states", "program": "our DFT code", "known_error": "In our tests on 61 crystals, our DFT code and VASP agreed within 0.05 eV on a centre and 1 point on a share nine times in ten, but another choice of orbitals often changes a share by 10 to 60% of itself, and typically moves a centre by 0.1 eV, or by 0.3 for an early metal's d and 0.7 for a metal's p."}, "notes": ["Our DFT code projects the states on free atoms' orbitals, made orthogonal by Löwdin's method, and our own script averages over energy, so counts and shares are approximate.", "A shell's centre is the mean energy of the middle 80% of its filled states, over all its element's atoms, and its marks are the means around their 10% and 90% points. Its count includes its share of the bonds, so a formally empty shell has one too.", "Energies are from the Fermi level, and states are counted down to −17 eV. A shell may have gaps between its marks, so its centre is a mean and needn't be a level. Weight in a distant band can pull a mark far out, and the centre too.", "Densities of states are of both spins, and are converged to about 5%, except beside narrow peaks and in dips. Those at the Fermi level are averaged over about 0.1 eV, so beside a steep edge they take in its tail.", "The empty d shell of Ca is projected on for the shares, and not for the counts.", "The d shells of Ca and Sc are wide enough to take in part of the neighbours' states, so their weight in the filled states and at the Fermi level can be too high."], "caution": "Some of these results are doubtful; see the notes after them.", "values": {"filled_shells": {"Sc 3d": {"electrons_per_atom": 2.2, "centre_eV": -0.93, "lower_mark_eV": -2.5, "upper_mark_eV": -0.1}}, "states_at_the_fermi_level_per_eV_per_atom": 0.71, "mean_states_per_eV_per_atom_in_ranges_from_the_fermi_level": {"−1.5 to 0 eV": 0.55, "−0.3 to 0 eV": 0.6, "0 to 0.3 eV": 0.81, "0 to 1.5 eV": 0.67}, "shares_at_the_fermi_level_percent": {"Sc 3d": 37, "Ca 3d": 19, "the rest": 44}, "states_at_the_fermi_level_per_eV_per_atom_of_its_element": {"Ca 3d": 1.06, "Sc 3d": 2.09}}, "structure": {"cell": {"a": 6.632, "c": 5.174}, "sites": [["Ca", "1a", 0, 0, 0], ["Sc", "1d", "1/3", "2/3", 0.5], ["Mg", "3j", 0.4995, 0.5005, 0], ["Mg", "3k", 0.8258, 0.1742, 0.5]], "relaxed_in": "r²SCAN", "starting_structure": "a calculated one, made by putting other elements into a structure from the Materials Project or the Crystallography Open Database and relaxing it with the learned potential PET-OMat"}, "ground_state": {"method": "r²SCAN", "program": "our DFT code", "energy_above_hull_meV_per_atom": 41, "magnetic_order": "none"}, "notes_on_the_results": {"notes": ["Within 1.5 eV of the Fermi level the density of states, per eV and atom and averaged over about 0.1 eV, is highest (0.89) at +0.10 eV. It stays above half of that from −1.38 to +1.48 eV. Within 1.5 eV of the Fermi level it is lowest (0.41) at the lower end of that range.", "The rest of the states lies in shells that aren't named, such as most elements' outer s, or in no orbital, as between the atoms. At the Fermi level it is so large that the named shells are a poor description. Most metals' empty p shells aren't projected on, so their neighbours' counts and shares take in part of that weight."]}, "run_times": {"this_property": ["Our DFT code, r²SCAN single point with density of states, 2 runs (8 atoms, 252 k-points, 1,872-point k-mesh for the density of states): 48 to 50 s each on 4 vCPUs (AMD EPYC).", "Of these, the runs added for the analysis of the shells (methods run: r²SCAN) used 3.3 vCPU-minutes.", "Of these, the runs added for the analysis of the Fermi level (methods run: r²SCAN) used 3.2 vCPU-minutes.", "A calculation may also rest on runs that weren't added for it."]}}